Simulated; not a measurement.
{"material": "NiAl on O-terminated diamond(110)", "family": "contacts to diamond", "design": {"semiconductor": "diamond", "face": "(110)", "contact": "NiAl", "termination": "O"}, "name": "NiAl on O-terminated diamond(110)", "semiconductor": "diamond", "semiconductor_face": "(110)", "contact": "NiAl", "contact_structure": "CsCl type", "contact_space_group": "Pm-3m", "spin": "none, so any magnetic order is left out", "terminating_element": "O", "segregated_element": null, "method": "Periodic cells of alternating semiconductor and contact, each with two interfaces and its own orientation of the contact, which takes the strain. The learned potential PET-MAD chose each cell's endings and arrangement. Our DFT code then relaxed all but the semiconductor's middle in r²SCAN (PAW, 480 eV). A barrier joins r²SCAN's Fermi level to the bulk's HSE06 band edges through the electrostatic potential in that middle, with spin–orbit coupling in the valence edge. It and the interface energy are means of the cell's two interfaces. The interface energy is against the bulk semiconductor and the strained contact, whose strain energy is the learned potential's, at the chemical potentials given, which are in the middle of any range that is left free, and against the pure element for any added atoms. That with no reservoir has each cell at the potentials that favour it least, of those that the two crystals allow. A relaxation has settled once its forces are under 0.12 eV/Å and the next step promises under 0.03 eV, or once they are under 0.35 eV/Å and two steps have gained under 0.03 eV.", "check_against_measurements": {"summary": "This method failed its comparison with measurements on such contacts. Against published hole barriers of 38 contacts on bare or terminated diamond, it was 0.62 eV off (root mean square), and 0.31 eV too high on average. The difference between two contacts or terminations was 0.66 eV off, which ties with the 0.67 eV of predicting none. Compounds and interface energies are unchecked. That comparison came before terminated faces were made to keep their order, and a rerun of most of those cases was no better. The calculated gap is 5.30 eV, against a measured 5.47 (as quoted by Baumann and Nemanich, Journal of Applied Physics 83, 2072, 1998). So these values are this method's, and aren't known to be a real contact's.", "properties": {}}, "notes": ["with one cell, the barrier is that of the arrangement found, and another search could give a different one", "the interface energy includes the added atoms' binding, against their own gas or crystal, so it can be negative", "every interface is clean and at 0 K; the search lets the outer 3 to 4 Å of each crystal mix, which for a reactive metal can take up most or all of the contact, as that may be only 11 Å thick", "the search is short and can miss the lowest arrangement, and the barriers have no image lowering or band bending", "the k-mesh is shifted to leave out the zone's centre, so states at a band's very edge aren't sampled; a negative barrier means that the Fermi level lies in the band, and its size is rough", "VASP supplied the band edges' small steps from the k-mesh to the true extrema, and the spin–orbit shift", "each face has one terminating atom for each of its outer atoms, and the search favoured arrangements that keep that layer on it under the contact"], "caution": "Some of these results are doubtful; see the notes after them.", "electron_barrier_eV": 3.7, "hole_barrier_eV": 1.6, "hse06_band_gap_eV": 5.3, "interface_energy_J_per_m2": -2.02, "interface_energy_with_no_reservoir_J_per_m2": -1.72, "values_are": "means over the cells", "cells_without_a_result": 0, "barrier_standard_error_eV": 0.52, "barrier_standard_error_is": "from the 0.52 eV by which such a contact's cells usually scatter", "chemical_potentials_against_the_elements_eV": {"C": 0.0, "Ni": -0.68, "Al": -0.68}, "cells": [{"contact_face": "(110)", "contact_strains_percent": [1.5, 1.5], "area_angstrom2": 35.9, "formula": "C112Al21Ni19O16", "electron_barrier_eV": 3.7, "hole_barrier_eV": 1.6, "interface_energy_J_per_m2": -2.02, "rough_electron_barriers_at_the_semiconductors_upper_and_lower_faces_from_the_field_in_its_middle_eV": [3.49, 3.91], "k_mesh": [6, 4, 1], "largest_force_eV_per_angstrom": 0.295, "relaxation_settled": true, "thickest_mixed_layer_angstrom": 0.0, "contact_atoms": 40, "contact_atoms_over_3.6_angstrom_from_the_semiconductors": 30, "structure_from_the_learned_potential": {"lattice_angstrom": [[5.035, 0.0, 0.0], [0.0, 7.121, 0.0], [0.986, 1.789, 33.812]], "species": ["Al", "Al", "Al", "Ni", "Ni", "Ni", "Ni", "O", "Al", "Al", "Al", "O", "O", "O", "O", "O", "O", "O", "C", "C", "C", "C", "C", "C", "C", "C", "C", "C", "C", "C", "C", "C", "C", "C", "C", "C", "C", "C", "C", "C", "C", "C", "C", "C", "C", "C", "C", "C", "C", "C", "C", "C", "C", "C", "C", "C", "C", "C", "C", "C", "C", "C", "C", "C", "C", "C", "C", "C", "C", "C", "C", "C", "C", "C", "C", "C", "C", "C", "C", "C", "C", "C", "C", "C", "C", "C", "C", "C", "C", "C", "C", "C", "C", "C", "C", "C", "C", "C", "C", "C", "C", "C", "C", "C", "C", "C", "C", "C", "C", "C", "C", "C", "C", "C", "C", "C", "C", "C", "C", "C", "C", "C", "C", "C", "C", "C", "C", "C", "C", "C", "O", "O", "O", "O", "O", "O", "O", "O", "Al", "Al", "Al", "Ni", "Ni", "Ni", "Ni", "Ni", "Ni", "Al", "Al", "Al", "Ni", "Al", "Ni", "Al", "Ni", "Al", "Ni", "Al", "Ni", "Al", "Ni", "Al", "Ni", "Al", "Ni", "Al", "Ni", "Al"], "cartesian_positions_angstrom": [[4.534, 2.087, -11.756], [2.766, 4.55, -11.726], [1.09, 6.849, -11.666], [1.995, 2.01, -11.768], [3.599, 6.886, -11.651], [0.247, 4.596, -11.6], [3.86, 3.358, -9.973], [2.198, 2.474, -9.843], [1.094, 3.782, -9.408], [3.914, 5.647, -9.392], [2.443, 0.866, -9.139], [2.51, 6.325, -8.518], [5.028, 2.782, -8.476], [0.083, 6.364, -8.403], [3.697, 1.086, -7.99], [3.744, 4.449, -7.962], [1.272, 1.016, -7.909], [1.449, 4.351, -7.838], [0.031, 6.094, -7.041], [5.014, 2.652, -7.013], [2.529, 6.151, -6.988], [3.74, 1.84, -6.917], [3.77, 5.275, -6.888], [1.261, 1.828, -6.885], [1.32, 5.252, -6.862], [2.494, 2.634, -6.68], [0.015, 0.006, -5.751], [2.526, 7.138, -5.73], [5.03, 3.581, -5.7], [3.781, 0.883, -5.672], [1.263, 0.889, -5.651], [3.776, 4.446, -5.626], [2.514, 3.577, -5.605], [1.26, 4.446, -5.598], [5.036, 6.235, -4.436], [-0.001, 2.656, -4.428], [2.52, 6.231, -4.424], [3.782, 5.35, -4.404], [3.779, 1.767, -4.407], [1.255, 5.35, -4.397], [1.259, 1.768, -4.398], [2.521, 2.663, -4.376], [0.0, 0.0, -3.147], [3.777, 4.451, -3.147], [0.0, 3.561, -3.147], [3.777, 0.89, -3.147], [2.518, 0.0, -3.147], [1.259, 4.451, -3.147], [2.518, 3.561, -3.147], [1.259, 0.89, -3.147], [1.259, 1.78, -1.888], [0.0, 6.231, -1.888], [1.259, 5.341, -1.888], [0.0, 2.67, -1.888], [3.777, 1.78, -1.888], [2.518, 6.231, -1.888], [3.777, 5.341, -1.888], [2.518, 2.67, -1.888], [2.518, 3.561, -0.629], [1.259, 0.89, -0.629], [2.518, 0.0, -0.629], [1.259, 4.451, -0.629], [0.0, 3.561, -0.629], [3.777, 0.89, -0.629], [0.0, 0.0, -0.629], [3.777, 4.451, -0.629], [3.777, 5.341, 0.629], [2.518, 2.67, 0.629], [3.777, 1.78, 0.629], [2.518, 6.231, 0.629], [1.259, 5.341, 0.629], [0.0, 2.67, 0.629], [1.259, 1.78, 0.629], [0.0, 6.231, 0.629], [0.0, 0.0, 1.888], [3.777, 4.451, 1.888], [0.0, 3.561, 1.888], [3.777, 0.89, 1.888], [2.518, 0.0, 1.888], [1.259, 4.451, 1.888], [2.518, 3.561, 1.888], [1.259, 0.89, 1.888], [1.259, 1.78, 3.147], [0.0, 6.231, 3.147], [1.259, 5.341, 3.147], [0.0, 2.67, 3.147], [3.777, 1.78, 3.147], [2.518, 6.231, 3.147], [3.777, 5.341, 3.147], [2.518, 2.67, 3.147], [5.036, -0.006, 4.403], [2.518, 3.559, 4.401], [5.036, 3.56, 4.404], [1.26, 4.452, 4.409], [2.517, -0.004, 4.41], [1.258, 0.889, 4.407], [3.776, 4.452, 4.407], [3.777, 0.888, 4.406], [2.517, 2.669, 5.653], [0.002, 2.67, 5.654], [5.035, 6.229, 5.661], [1.261, 5.344, 5.672], [2.518, 6.228, 5.665], [3.779, 1.781, 5.665], [3.774, 5.342, 5.67], [1.258, 1.779, 5.668], [2.515, 3.557, 6.902], [5.034, 3.556, 6.9], [5.036, -0.001, 6.91], [2.515, 7.119, 6.913], [3.776, 4.446, 6.928], [3.774, 0.883, 6.929], [1.255, 4.446, 6.932], [1.26, 0.887, 6.937], [-0.001, 2.667, 8.127], [2.511, 2.668, 8.131], [0.002, 6.235, 8.148], [2.517, 6.23, 8.154], [3.774, 1.797, 8.203], [1.26, 1.793, 8.214], [3.777, 5.365, 8.215], [1.255, 5.361, 8.22], [5.028, 3.542, 9.342], [2.506, 3.539, 9.35], [0.003, 7.104, 9.375], [2.521, 7.104, 9.4], [3.77, 4.384, 9.435], [3.78, 0.825, 9.446], [1.241, 4.375, 9.47], [1.266, 0.832, 9.492], [-0.001, 2.705, 10.364], [2.508, 2.693, 10.366], [5.02, 6.285, 10.42], [2.539, 6.305, 10.445], [1.216, 4.53, 10.942], [3.745, 4.506, 10.982], [1.275, 1.059, 10.986], [3.828, 1.053, 11.028], [3.773, 2.767, 11.595], [2.43, 5.32, 11.867], [0.092, 0.16, 11.905], [1.261, 2.766, 12.165], [2.624, 0.446, 12.354], [4.912, 4.981, 12.409], [3.0, 3.903, 13.973], [4.567, 1.566, 13.996], [1.258, 6.299, 14.01], [3.772, 6.301, 14.062], [2.044, 1.625, 14.157], [0.498, 3.838, 14.188], [2.927, 0.352, 16.072], [0.406, 0.365, 16.067], [4.637, 5.123, 16.079], [2.124, 5.108, 16.068], [1.274, 2.731, 16.165], [3.782, 2.736, 16.085], [1.258, 6.292, 18.111], [3.773, 6.298, 18.09], [2.94, 3.921, 18.094], [0.421, 3.931, 18.106], [4.632, 1.546, 18.095], [2.113, 1.53, 18.108], [4.619, 5.116, 20.082], [2.106, 5.108, 20.14], [1.278, 2.731, 20.104], [3.785, 2.714, 20.092], [2.91, 0.338, 20.104], [0.405, 0.368, 20.121]]}, "structure_relaxed_in_r2scan": {"lattice_angstrom": [[5.035, 0.0, 0.0], [0.0, 7.121, 0.0], [0.782, 1.762, 34.028]], "species": ["Al", "Al", "Al", "Ni", "Ni", "Ni", "Ni", "O", "Al", "Al", "Al", "O", "O", "O", "O", "O", "O", "O", "C", "C", "C", "C", "C", "C", "C", "C", "C", "C", "C", "C", "C", "C", "C", "C", "C", "C", "C", "C", "C", "C", "C", "C", "C", "C", "C", "C", "C", "C", "C", "C", "C", "C", "C", "C", "C", "C", "C", "C", "C", "C", "C", "C", "C", "C", "C", "C", "C", "C", "C", "C", "C", "C", "C", "C", "C", "C", "C", "C", "C", "C", "C", "C", "C", "C", "C", "C", "C", "C", "C", "C", "C", "C", "C", "C", "C", "C", "C", "C", "C", "C", "C", "C", "C", "C", "C", "C", "C", "C", "C", "C", "C", "C", "C", "C", "C", "C", "C", "C", "C", "C", "C", "C", "C", "C", "C", "C", "C", "C", "C", "C", "O", "O", "O", "O", "O", "O", "O", "O", "Al", "Al", "Al", "Ni", "Ni", "Ni", "Ni", "Ni", "Ni", "Al", "Al", "Al", "Ni", "Al", "Ni", "Al", "Ni", "Al", "Ni", "Al", "Ni", "Al", "Ni", "Al", "Ni", "Al", "Ni", "Al", "Ni", "Al"], "cartesian_positions_angstrom": [[4.63, 2.036, -11.769], [2.81, 4.521, -11.736], [1.162, 6.803, -11.647], [2.093, 1.97, -11.72], [3.675, 6.851, -11.662], [0.304, 4.534, -11.599], [3.892, 3.308, -10.013], [2.242, 2.481, -9.779], [1.132, 3.799, -9.389], [3.926, 5.616, -9.391], [2.426, 0.853, -9.107], [2.524, 6.312, -8.513], [5.05, 2.8, -8.493], [0.102, 6.341, -8.42], [3.719, 1.071, -8.004], [3.77, 4.431, -7.956], [1.252, 1.015, -7.9], [1.51, 4.297, -7.792], [0.046, 6.091, -7.058], [5.009, 2.65, -7.019], [2.545, 6.139, -6.999], [3.734, 1.847, -6.947], [3.787, 5.264, -6.891], [1.245, 1.83, -6.882], [1.337, 5.243, -6.864], [2.481, 2.64, -6.696], [0.01, 0.0, -5.763], [2.525, 7.133, -5.745], [5.032, 3.576, -5.698], [3.769, 0.888, -5.681], [1.261, 0.886, -5.653], [3.784, 4.438, -5.628], [2.517, 3.571, -5.598], [1.262, 4.444, -5.596], [5.035, 6.236, -4.43], [0.001, 2.654, -4.426], [2.522, 6.229, -4.431], [3.782, 5.344, -4.409], [3.78, 1.763, -4.409], [1.256, 5.348, -4.395], [1.259, 1.762, -4.396], [2.52, 2.648, -4.367], [0.0, 0.0, -3.147], [3.777, 4.451, -3.147], [0.0, 3.561, -3.147], [3.777, 0.89, -3.147], [2.518, 0.0, -3.147], [1.259, 4.451, -3.147], [2.518, 3.561, -3.147], [1.259, 0.89, -3.147], [1.259, 1.78, -1.888], [0.0, 6.231, -1.888], [1.259, 5.341, -1.888], [0.0, 2.67, -1.888], [3.777, 1.78, -1.888], [2.518, 6.231, -1.888], [3.777, 5.341, -1.888], [2.518, 2.67, -1.888], [2.518, 3.561, -0.629], [1.259, 0.89, -0.629], [2.518, 0.0, -0.629], [1.259, 4.451, -0.629], [0.0, 3.561, -0.629], [3.777, 0.89, -0.629], [0.0, 0.0, -0.629], [3.777, 4.451, -0.629], [3.777, 5.341, 0.629], [2.518, 2.67, 0.629], [3.777, 1.78, 0.629], [2.518, 6.231, 0.629], [1.259, 5.341, 0.629], [0.0, 2.67, 0.629], [1.259, 1.78, 0.629], [0.0, 6.231, 0.629], [0.0, 0.0, 1.888], [3.777, 4.451, 1.888], [0.0, 3.561, 1.888], [3.777, 0.89, 1.888], [2.518, 0.0, 1.888], [1.259, 4.451, 1.888], [2.518, 3.561, 1.888], [1.259, 0.89, 1.888], [1.259, 1.78, 3.147], [0.0, 6.231, 3.147], [1.259, 5.341, 3.147], [0.0, 2.67, 3.147], [3.777, 1.78, 3.147], [2.518, 6.231, 3.147], [3.777, 5.341, 3.147], [2.518, 2.67, 3.147], [5.035, -0.003, 4.404], [2.514, 3.566, 4.399], [5.036, 3.564, 4.406], [1.257, 4.454, 4.409], [2.516, -0.001, 4.403], [1.258, 0.887, 4.409], [3.775, 4.451, 4.408], [3.776, 0.888, 4.403], [2.514, 2.681, 5.654], [-0.001, 2.679, 5.656], [5.035, 6.232, 5.663], [1.256, 5.347, 5.68], [2.512, 6.234, 5.671], [3.775, 1.783, 5.653], [3.774, 5.349, 5.676], [1.256, 1.784, 5.669], [2.51, 3.57, 6.91], [5.033, 3.57, 6.909], [5.038, -0.01, 6.921], [2.508, 7.112, 6.939], [3.769, 4.461, 6.946], [3.77, 0.871, 6.888], [1.257, 4.46, 6.952], [1.256, 0.883, 6.95], [-0.005, 2.661, 8.111], [2.503, 2.66, 8.11], [-0.007, 6.243, 8.198], [2.513, 6.234, 8.227], [3.765, 1.797, 8.118], [1.253, 1.797, 8.212], [3.77, 5.368, 8.269], [1.25, 5.358, 8.284], [4.994, 3.486, 9.352], [2.529, 3.482, 9.356], [-0.016, 7.198, 9.446], [2.544, 7.198, 9.504], [3.766, 4.363, 9.458], [3.778, 0.88, 9.232], [1.235, 4.318, 9.51], [1.261, 0.887, 9.558], [-0.103, 2.611, 10.361], [2.592, 2.594, 10.37], [4.953, 6.418, 10.515], [2.644, 6.524, 10.644], [1.205, 4.545, 10.9], [3.729, 4.542, 10.919], [1.238, 1.13, 11.063], [4.101, 1.342, 12.448], [3.773, 2.868, 11.669], [2.419, 5.295, 11.873], [0.209, 0.094, 12.031], [1.378, 2.859, 12.281], [2.5, 0.356, 12.574], [4.836, 4.935, 12.556], [2.89, 3.86, 14.095], [4.432, 1.489, 14.446], [1.113, 6.228, 14.224], [3.641, 6.176, 14.273], [1.878, 1.561, 14.384], [0.384, 3.774, 14.366], [2.776, 0.258, 16.29], [0.268, 0.25, 16.311], [4.489, 5.017, 16.283], [1.973, 5.016, 16.262], [1.068, 2.641, 16.393], [3.592, 2.677, 16.314], [1.134, 6.214, 18.325], [3.636, 6.208, 18.316], [2.773, 3.848, 18.317], [0.262, 3.856, 18.335], [4.477, 1.455, 18.338], [1.963, 1.449, 18.323], [4.48, 5.039, 20.332], [1.968, 5.037, 20.364], [1.134, 2.64, 20.321], [3.64, 2.65, 20.324], [2.766, 0.286, 20.335], [0.269, 0.278, 20.357]]}}], "notes_on_the_results": {"notes": ["in cell 1 some or most of the terminating atoms have left the carbon, so the face is no longer as it's named", "the search could add or remove atoms at the chemical potentials given, as if from a reservoir, and the interface energy includes what that gained; had the two crystals been their only source, with pure elements left over, the same cells would give −1.72 J/m², or less if those elements reacted in turn"]}, "run_times": ["structure search with the learned potential PET-MAD (168 atoms): 1,620 s on 16 vCPUs (AMD EPYC).", "r²SCAN relaxation in our DFT code (168 atoms): 684 s on 16 vCPUs (Intel Xeon).", "r²SCAN single point in our DFT code (168 atoms): 557 s on 16 vCPUs (AMD EPYC)."]}